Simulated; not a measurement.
{"formula": "(NH4)2VF5", "space_group": "Pnma", "property": "altermagnetism and spin splitting", "method": {"name": "r²SCAN+U+rVV10 (U = 1 eV on V)", "program": "dft", "known_error": "Its classing of a given order agreed with a second analysis for all 137 antiferromagnets in our tests, and r²SCAN overstated the largest splitting by 40% in the one metal that we set against photoemission (Yang et al., arXiv:2405.12575)."}, "notes": ["These values belong to the calculated collinear order, which may well not be the real one, and another order would have others.", "The splittings leave out spin–orbit coupling, and are between each band and the same band of the other spin at its k-point. A mean splitting is over a mesh of 251 k-points that is skewed to keep off the planes where symmetry allows no splitting. Bands are paired in order of energy, which understates a splitting where they cross.", "The remaining notes are on the crystal's structure and ground state.", "In our tests on oxides, the gap in r²SCAN with a U missed measured ones by 0.5 eV on average, and was about as often too wide as too narrow.", "r²SCAN+U+rVV10 can choose the wrong magnetic order, or give one to a crystal that really has none."], "caution": "Some of these results are doubtful; see the notes after them.", "structure": {"cell": {"a": 6.166, "b": 7.502, "c": 11.095}, "sites": [["N", "4c", -0.0037, 0.25, 0.3654], ["N", "4c", 0.438, 0.25, 0.7984], ["H", "4c", 0.0661, 0.25, 0.642], ["H", "4c", 0.1594, 0.25, 0.3805], ["H", "4c", 0.2984, 0.25, 0.8491], ["H", "4c", 0.4686, 0.25, 0.2257], ["H", "8d", 0.0721, 0.6369, 0.5979], ["H", "8d", 0.0517, 0.637, 0.2461], ["V", "4a", 0, 0, 0], ["F", "4c", 0.1045, 0.25, 0.9723], ["F", "8d", 0.0936, 0.5467, 0.8388], ["F", "8d", 0.2184, 0.0567, 0.5599]], "relaxed_in": "r²SCAN+U+rVV10 (U = 1 eV on V)", "starting_structure": "a measured one from the Crystallography Open Database"}, "values": {"is_altermagnet": true, "largest_spin_moment_within_a_sphere_μB": 1.52, "wave_type": "d", "mean_splitting_in_the_top_1_eV_of_filled_states_eV": 0.0, "mean_splitting_in_the_bottom_1_eV_of_empty_states_eV": 0.0, "largest_splitting_in_those_filled_states_eV": 0.001, "is_clearly_below_other_sorts_of_order": false, "best_other_order_less_best_altermagnet_meV_per_magnetic_atom": 0.0}, "ground_state": {"method": "r²SCAN+U+rVV10", "program": "dft", "energy_above_hull_meV_per_atom": 0, "magnetic_order": "antiferromagnetic", "kind_of_order_is_decided_in_this_method": false}, "notes_on_the_results": {"notes": ["In the calculated order, spins are opposed in all of the V–V pairs at 3.75 Å. The real crystal's pattern can be another.", "It is an altermagnet, of d-wave type. No translation or inversion takes one spin's atoms to the other's, but a twofold screw rotation does. So the two spins' bands are split, with a sign that changes across two surfaces through Γ. Of the orders that were searched, the best that isn't an altermagnet lies within 0.5 meV per V of it, which is too close to rank. That compares the best order of each sort on the structure and k-points of the search's rougher runs, and so leaves out what each gains by relaxing. An order that alternates from cell to cell is no altermagnet. For each of the 7 distinct ways to double the cell, the one that is most like this order was also run, with no atom moved from this order's own relaxed structure. The lowest of those, which alternates across the (001) planes, lies within 0.5 meV per V of it, which is too close to rank. The energy that is given for the best other order counts the lowest of the doubled cells too.", "The remaining notes are on the crystal's structure and ground state.", "The magnetic order is undecided, since the lowest states are too close to rank with confidence.", "The gap depends on the order: in r²SCAN+U+rVV10 and on the same k-points, another state, with a net moment of 1.0 μB per formula unit, has a gap that is 0.22 eV narrower."]}, "run_times": {"this_property": ["r²SCAN+U+rVV10 single point with band energies (64 atoms, 90 k-points, bands at 125 k-points, spin-polarised): 1.7 min on 16 vCPUs (AMD EPYC).", "r²SCAN+U+rVV10 single point, 8 runs (spin-polarised): from 42 s (64 atoms, 64 k-points) to 95 s (128 atoms, 32 k-points) on 16 vCPUs (AMD EPYC), summing to 8.8 min.", "Together these used 2.8 vCPU-hours."]}}